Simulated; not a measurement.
{"formula": "MoSeS", "space_group": "R3m", "property": "a calculation that gave no result", "of": {"calculation": "a switching path"}, "method": {"name": "a switching path, for the crystal as relaxed in r²SCAN+rVV10", "program": "The DFT code for the ground state"}, "caution": "The crystal's structure or ground state is in some doubt; see the notes after the results.", "structure": {"cell": {"a": 3.241, "c": 19.07}, "sites": [["Mo", "3a", 0, 0, 0], ["Se", "3a", 0, 0, 0.2447], ["S", "3a", 0, 0, 0.4131]], "relaxed_in": "r²SCAN+rVV10", "starting_structure": "a calculated one from the Open Quantum Materials Database"}, "ground_state": {"method": "r²SCAN+rVV10", "program": "dft", "energy_above_hull_meV_per_atom": 7, "magnetic_order": "none"}, "notes_on_the_results": {"notes": ["The polarisation would be the change from a reference, a non-polar structure halfway to the reversed crystal, and each one that DFT was given couldn't be relaxed, or changed too far as it relaxed. The search found only far references, which take a large shear, or a shift of over 1.2 Å for some atom or 0.56 Å as a root mean square. A real crystal may well not switch by so long a route.", "The remaining notes are on the crystal's structure and ground state.", "At its size, the gap in r²SCAN+rVV10 is typically 20 to 40% too narrow, by our tests, and can be under half the real one."]}, "run_times": {"this_calculation": ["r²SCAN+rVV10 relaxation (3 atoms, 147 k-points, 22 steps): 20 s on 4 vCPUs (AMD EPYC).", "r²SCAN+rVV10 relaxation, 2 runs (3 atoms): 10 s (576 k-points, 7 steps) and 22 s (3,150 k-points, 6 steps) on 16 vCPUs (AMD EPYC).", "Together these used 9.9 vCPU-minutes."]}}